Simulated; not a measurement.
{"formula": "Na3SbS4", "space_group": "P-42_1c", "property": "relaxed structure and formation energy", "method": {"name": "r²SCAN", "program": "dft", "known_error": "On compounds other than oxides and halides in our tests, it missed measured formation enthalpies by 0.06 eV per atom and volumes by 1.6% on average. Its competing phases and elements may have used any of our builds. Put on one zero, their energies agreed within 0.13 meV per atom in nine of ten, but about one magnetic run in fifty ended in another state."}, "notes": ["A learned potential took the relaxation's first steps, and DFT finished it. No distortion of lower symmetry was looked for, except any that an order of spins or orbitals brings, so the crystal may be unstable against one.", "The values with spin–orbit coupling rest on a further run, with no atom moved. All the others leave it out.", "The hull is built from a list of measured and predicted phases of these elements, in the same method. Most of those were relaxed by a learned potential and then loosely by DFT, which in a few left the potential's cell as it was.", "A label such as Na1 counts that element's sites, in the structure's order.", "The formation energy is relative to bcc Na, rhombohedral Sb and orthorhombic S₈.", "The gap in r²SCAN is typically 20 to 30% too narrow, by our tests."], "structure": {"cell": {"a": 7.133, "c": 7.34}, "sites": [["Na", "2a", 0, 0, 0], ["Na", "4d", 0, 0.5, 0.0783], ["Sb", "2b", 0, 0, 0.5], ["S", "8e", 0.1702, 0.2104, 0.3191]], "relaxed_in": "r²SCAN", "before_relaxation": {"source": "a measured one from the Crystallography Open Database", "space_group": "P-42_1c", "cell": {"a": 7.165, "c": 7.29}, "sites": [["Na", "2a", 0, 0, 0], ["Na", "4d", 0, 0.5, 0.0601], ["Sb", "2b", 0, 0, 0.5], ["S", "8e", 0.1724, 0.2056, 0.3171]]}}, "values": {"formation_energy_eV_per_atom": -0.941, "energy_above_hull_meV_per_atom": 0, "cohesive_energy_eV_per_atom": 3.14, "band_gap_eV": 2.43, "gap_is_direct": true, "least_direct_gap_eV": 2.43, "density_g_per_cm3": 2.84, "volume_Å3_per_atom": 23.34, "magnetic_order": "none", "formation_energy_with_spin_orbit_eV_per_atom": -0.938, "band_gap_with_spin_orbit_eV": 2.42, "least_direct_gap_with_spin_orbit_eV": 2.42, "dimensions_of_bonding": 3, "is_polar": false, "nearest_neighbours_Å": {"Sb–S": 2.34, "Na–S": 2.89}, "neighbours": {"Na1": "8 S (4 at 3.03 and 4 at 3.40 Å) [NaS₈ triangular dodecahedron]", "Na2": "6 S (2 at 2.89, 2 at 2.98 and 2 at 3.06 Å)", "Sb": "4 S at 2.34 Å [SbS₄ tetrahedron]", "S": "1 Sb at 2.34 Å and 5 Na at 2.89 to 3.40 Å"}, "shortest_distances_of_other_pairs_Å": {"Na–Na": 3.61, "Na–Sb": 3.61}, "lowest_mixture_of_other_formulas": [{"formula": "Na3SbS3", "space_group": "I-43m", "share_of_atoms": 0.583, "formation_energy_eV_per_atom": -1.052, "structure_is_by_analogy": true}, {"formula": "NaS2", "space_group": "I-42d", "share_of_atoms": 0.25, "formation_energy_eV_per_atom": -0.709, "structure_is_from": "the Materials Project"}, {"formula": "NaSbS2", "space_group": "C2/c", "share_of_atoms": 0.167, "formation_energy_eV_per_atom": -0.808, "structure_is_from": "the Materials Project"}], "energy_above_that_mixture_meV_per_atom": -15}, "measured": ["Measured at an unlisted temperature: a = 7.165 Å and c = 7.290 Å (Gamo et al., ACS Applied Energy Materials, 2021; COD 4518779). The relaxed volume is 0.2% smaller. In the measured cell, the relaxed fractional coordinates put every atom within 0.14 Å of its measured place.", "The measured activation energy for migration of its Na atoms is 0.25 eV, the activation energy of ionic conduction, from 25 to 90 °C, by impedance spectroscopy, on a cold-pressed pellet (Zhang et al., Advanced Science, 2016).", "Measured: volume 23.39 Å³/atom (diffraction)."], "notes_on_the_results": {"notes": ["Through its 8 S, Na1 shares faces with 4 Na, edges with 4 Na and 2 Sb, and corners with 12 Na and 4 Sb. Through its 6 S, Na2 shares faces with 2 Na, edges with 4 Na and 2 Sb, and corners with 10 Na (Na–S–Na 121 to 148°) and 2 Sb. Through its 4 S, Sb shares edges with 6 Na, and corners with 8 Na.", "Another structure of this formula, one built by analogy with a form of K₃SbS₄, in space group Cmc2_1, lies 1 meV per atom above the crystal, which counts as a tie, and has nearly the same volume.", "The relaxed crystal is itself among the listed phases, and the Materials Project or the COD lists a sample in its space group.", "No moments survive from a start with parallel spins.", "The band gap is direct, at Γ."]}, "run_times": {"relaxation_and_ground_state": ["r²SCAN single point, 3 runs (16 atoms): from 8 s (3×3×3 k-mesh) to 15 s (96 k-points) on 4 vCPUs (AMD EPYC), summing to 37 s.", "r²SCAN relaxation (16 atoms, 36 k-points, 5 steps): 73 s on 4 vCPUs (AMD EPYC 7R43).", "r²SCAN single point with band energies, 2 runs (16 atoms, 36 k-points): 10 s (bands at 3 k-points) and 13 s (bands at 24 k-points) on 4 vCPUs (AMD EPYC).", "r²SCAN+SOC single point with band energies (16 atoms, 3×3×3 k-mesh, bands at 10 k-points): 16 s on 16 vCPUs (Intel Xeon).", "Together these used 13 vCPU-minutes."]}}